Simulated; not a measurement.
{"formula": "K2Zn2Be2Si3O11", "space_group": "Imma", "property": "lattice thermal conductivity", "of": {"temperature_K": 600}, "method": {"name": "the phonons' Boltzmann equation with three-phonon, four-phonon and isotope scattering, and wave-like tunnelling between branches, on forces from r²SCAN", "program": "The DFT code, phono3py 4.13 and FourPhonon 1.3, with our own scripts for the force constants", "known_error": "In our test of r²SCAN near 300 K on 7 crystals with such strongly damped phonons, it was typically a factor of 1.4 from the measured value, and mostly too low."}, "notes": ["The conductivity is a mean over directions, for the perfect lattice as it is at 0 K, whether or not that survives to this temperature.", "The force constants were fitted to the forces in 36 randomly displaced supercells, with Born charges found by perturbation theory with r²SCAN.", "The strongest bonds set the cubic forces' share, which says little of a loosely held atom.", "The carriers' medians are weighted by the heat that each mode carries, and that of the free path needn't be the product of the other two. These medians follow whichever modes still carry the heat, so more scattering can raise them.", "Branches are counted from the lowest at each wavevector.", "The phonons' mesh has 150 wavevectors, and a listed mode's share of the heat is that of all its equivalent wavevectors together. The modes nearest Γ also stand for the longer waves that the mesh misses, so their shares, and those of the lowest frequencies, depend on the mesh. The four-phonon rates are sampled at random, so the lifetime and share of a mode that is scattered mostly that way can be far off.", "Tunnelling between branches is in the conductivity, and is left out of the shares of the heat and of the medians.", "An element's sites are numbered in the order in which the structure lists them.", "Wavevectors q are in the reciprocal axes of the conventional cell.", "The remaining notes are on the crystal's structure and ground state.", "The gap in r²SCAN is typically 20 to 30% too narrow, by our tests."], "caution": "Some of these results are doubtful; see the notes after them.", "structure": {"cell": {"a": 6.754, "b": 9.63, "c": 14.974}, "sites": [["K", "4e", 0, 0.25, 0.0507], ["K", "4e", 0, 0.25, 0.6377], ["Zn", "8g", 0.25, 0.0995, 0.25], ["Be", "8f", 0.3255, 0, 0], ["Si", "4e", 0, 0.25, 0.4022], ["Si", "8h", 0, 0.0901, 0.8657], ["O", "4e", 0, 0.25, 0.8259], ["O", "8h", 0, 0.0092, 0.2243], ["O", "8h", 0, 0.1115, 0.464], ["O", "8i", 0.1974, 0.25, 0.3391], ["O", "16j", 0.1995, 0.0652, 0.9209]], "relaxed_in": "r²SCAN", "starting_structure": "a measured one from the Crystallography Open Database"}, "values": {"conductivity_W_per_m_K": 1.7, "conductivity_by_axis_W_per_m_K": {"a": 2.0, "b": 1.8, "c": 1.3}, "isotopically_pure_conductivity_W_per_m_K": 1.7, "conductivity_in_100_nm_grains_W_per_m_K": 1.6, "conductivity_by_axis_within_one_100_nm_grain_W_per_m_K": {"a": 1.9, "b": 1.7, "c": 1.2}, "frequency_below_which_heat_is_carried_in_100_nm_grains_cm-1": {"50%": 65, "90%": 459}, "percent_of_heat_by_the_lowest_three_branches_in_100_nm_grains": 56, "lattice_thermal_diffusivity_mm2_per_s": 0.58, "isochoric_heat_capacity_MJ_per_m3_K": 2.98, "heat_carriers": {"median_free_path_nm": 10, "median_speed_km_per_s": 3.3, "median_lifetime_ps": 3.2, "percent_of_heat_capacity_that_carries_half_the_heat": 0.37}, "frequency_below_which_heat_is_carried_cm-1": {"50%": 54, "90%": 394}, "percent_of_heat_by_frequency_cm-1": {"0 to 100": 71, "100 to 200": 10, "200 to 300": 4, "300 to 400": 4, "400 to 500": 2, "500 to 600": 2, "600 to 700": 1, "over 700": 4}, "percent_of_heat_by_branch": {"1": 28, "2": 30, "3": 5, "4": 3, "5": 2, "6": 2, "7 to 120": 31}, "modes_that_carry_the_most_heat": [{"branch": 2, "at": "q = (1/5, 0, 0)", "equivalent_wavevectors": 2, "frequency_cm-1": 42, "speed_km_per_s": 4.2, "lifetime_ps": 13, "percent_of_heat": 6.1}, {"branch": 1, "at": "q = (1/5, 1/5, 0)", "equivalent_wavevectors": 4, "frequency_cm-1": 48, "speed_km_per_s": 3.7, "lifetime_ps": 10, "percent_of_heat": 5.7}, {"branch": 2, "at": "q = (0, 0, 1/3)", "equivalent_wavevectors": 2, "frequency_cm-1": 30, "speed_km_per_s": 3.7, "lifetime_ps": 18, "percent_of_heat": 4.9}, {"branch": 1, "at": "q = (1/5, 1/5, 1/3)", "equivalent_wavevectors": 8, "frequency_cm-1": 49, "speed_km_per_s": 3.4, "lifetime_ps": 5.3, "percent_of_heat": 4.2}, {"branch": 1, "at": "q = (1/5, 0, 1/3)", "equivalent_wavevectors": 4, "frequency_cm-1": 43, "speed_km_per_s": 3.5, "lifetime_ps": 8.5, "percent_of_heat": 4.2}, {"branch": 2, "at": "q = (0, 1/5, 0)", "equivalent_wavevectors": 2, "frequency_cm-1": 27, "speed_km_per_s": 3.8, "lifetime_ps": 14, "percent_of_heat": 3.6}, {"branch": 2, "at": "q = (1/5, 1/5, 0)", "equivalent_wavevectors": 4, "frequency_cm-1": 49, "speed_km_per_s": 3.9, "lifetime_ps": 5.2, "percent_of_heat": 3.3}, {"branch": 1, "at": "q = (0, 0, 1/3)", "equivalent_wavevectors": 2, "frequency_cm-1": 30, "speed_km_per_s": 3.9, "lifetime_ps": 11, "percent_of_heat": 3.3}], "heat_capacity_weighted_anharmonic_linewidth_percent_of_frequency": 5.9, "cubic_forces_at_classical_thermal_displacements_percent_of_harmonic": 20, "four_phonon_percent_of_heat_carrying_phonons_scattering": 28, "tunnelling_percent_of_conductivity": 44}, "ground_state": {"method": "r²SCAN", "program": "dft", "energy_above_hull_meV_per_atom": 0, "magnetic_order": "none"}, "notes_on_the_results": {"notes": ["The conductivity would be 34% higher without four-phonon scattering, and unchanged in the relaxation-time approximation.", "Our own correction for the longest sound waves, which phono3py's mesh samples poorly, gives 11% of the conductivity.", "The grains' walls are taken to scatter every phonon. The conductivity in grains includes 0.76 W/(m K) of tunnelling, which was calculated again with the walls' scattering added to the modes' widths. The values by axis within one grain include tunnelling.", "Tunnelling isn't calculated again for the mean values without four-phonon scattering and with one isotope of each element, but is held at 0.76 W/(m K).", "By the fitted force constants, the lowest optical mode at Γ is 53 cm⁻¹, with 62% of its kinetic energy on O (47% on O5 and 13% on O1) and 34% on K (28% on K2); and the lowest mode of the waves that double the cell, at the zone-boundary point q = (0, 0, 1), is 51 cm⁻¹, with 47% of its kinetic energy on O (31% on O5), 27% on Zn and 23% on K (15% on K1). A mode can be low because its atoms are heavy, so these shares needn't show which atom is held most loosely.", "At 600 K its phonons are strongly damped. Heat then also shifts their frequencies, which is left out, and can change the value by a third or more.", "A separate calculation of its harmonic spectrum, by frozen waves, found no imaginary mode at its own wavevectors."]}, "run_times": {"this_property": ["Drawing of randomly displaced supercells: 3 s on 4 vCPUs (AMD EPYC).", "r²SCAN single point, 40 runs: from 9 s (120 atoms, 2 k-points) to 37 s (160 atoms, 4 k-points) on 16 vCPUs, summing to 13 min.", "r²SCAN DFPT permittivity and Born charges with their ground state (40 atoms, 24 k-points, further k-points of its own for the field's response): 24 s on 16 vCPUs (AMD EPYC).", "phono3py and FourPhonon, phonon Boltzmann transport with three-phonon scattering and randomly sampled four-phonon processes, after a fit of force constants to given forces (40 atoms, 150 three-phonon q-points): 11 min on 16 vCPUs (AMD EPYC).", "Together these used 6.3 vCPU-hours."]}}